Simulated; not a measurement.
{"formula": "Sc3Cu4Ge4", "space_group": "Immm", "property": "optical response and colour of a metal", "method": {"name": "r²SCAN", "program": "dft", "known_error": "In our tests on 21 metals, its reflectance near 633 nm missed the measured one by 4 percentage points in the median, but by 19 to 28 in copper, TiN and AuAl₂, and in an earlier test by 38 in VN."}, "notes": ["The spectrum is that of independent particles, without local fields or spin–orbit coupling. The free electrons' damping isn't calculated, but taken as 0.1 eV. The transitions between bands are smeared by 0.1 eV, and their lifetimes, which would smooth peaks and dips, are left out.", "A reflectance is a flat surface's at normal incidence, and the colour is that of its mirror reflection in daylight. They and ε are means over polarisations. The film is free-standing and has that mean ε, and the sunlight is AM1.5G. The sphere is far smaller than the wavelength, and a value for a range is a mean over photon energy.", "r²SCAN puts the filled d bands of Cu too high, so any transitions from them begin too low, in a true metal by some tenths of an eV.", "The lowest plasmon is taken as the first energy at which ε₁ rises through zero with an ε₂ under 2, or under 5 if that zero is sharp. The strongest peak of energy loss can lie far higher. Over 8 eV ε₁ often grazes zero, so the plasmon can be many eV wide, and another zero could have counted. Its energy hasn't been tested against measurement."], "structure": {"cell": {"a": 4.002, "b": 6.508, "c": 13.293}, "sites": [["Sc", "2a", 0, 0, 0], ["Sc", "4j", 0.5, 0, 0.3727], ["Cu", "8l", 0, 0.3065, 0.3281], ["Ge", "4h", 0, 0.1932, 0.5], ["Ge", "4i", 0, 0, 0.217]], "relaxed_in": "r²SCAN", "starting_structure": "a calculated one from the Materials Project"}, "values": {"unscreened_plasma_energy_of_free_electrons_eV": 3.13, "least_unscreened_plasma_energy_over_polarisations_eV": 2.37, "polarisation_of_plasmon_and_onset": "along a", "lowest_plasmon_eV": 16.28, "interband_onset_eV": null, "reflectance_percent": {"450 nm": 50, "550 nm": 51, "633 nm": 51, "650 nm": 51}, "permittivity_at_633_nm": {"ε1": 9.4, "ε2": 22}, "interband_ε2": {"0.5 eV": 42, "0.75 eV": 20, "1 eV": 18, "1.25 eV": 17, "1.5 eV": 19, "2 eV": 22, "3 eV": 18, "5 eV": 9.1}, "colour_CIELAB": {"L*": 76, "a*": 0, "b*": 0, "C*": 1}, "sunlight_absorbed_by_an_opaque_piece_percent": 49, "daylight_through_a_10_nm_film_percent": 21, "width_of_hyperbolic_range_eV": 0.0, "absorption_of_a_small_sphere_in_water_um2_per_um3": {"400 to 700 nm": 11, "700 to 1350 nm": 4.9}, "mean_interband_ε2_from_800_to_2500_nm": 21}, "ground_state": {"method": "r²SCAN", "program": "dft", "energy_above_hull_meV_per_atom": 0, "magnetic_order": "none"}, "notes_on_the_results": {"notes": ["The free electrons' plasma energy is 3.13 eV (3.8 along a, 3.1 along b and 2.4 along c). The plasmon is given for light polarised along a, where the crystal conducts best. That polarisation's ε₁ first rises through zero at 1.04 eV, but with an ε₂ of 17 that is too damped to count as a plasmon. The lowest zero that is sharp, or has little loss, is the plasmon at 16.28 eV.", "Up to 8 eV, the mean ε₂ of the transitions between bands has a local peak of 22 at 2.0 eV. For light polarised along a, the ε₂ of the transitions between bands is already over 1 at 0.3 eV, the lowest energy that is looked at, so no onset is given. A clear window, in which it stays under 1 just above the plasmon, is looked for only where the plasmon lies under 5 eV.", "At 633 nm, depending on the polarisation, it reflects 50% along a, 52% along b and 51% along c, a contrast of 2 points.", "The absorption of a small sphere of it in water has no strong, clear peak between 0.5 and 5 eV, but rises to 57 μm² per μm³ by 5 eV. The sphere's plasmon needs ε₁ near −3.5 and a small ε₂.", "From 2.95 eV to 3.77 eV, ε₁ is negative for one polarisation and positive for another, and that is the widest of several such stretches. But to count as hyperbolic it has to be larger in size than ε₂ in both, and no such range is 0.05 eV wide. Within that stretch it comes nearest at 3.12 eV, where ε is 1.9 + 16i along a, −3.0 + 19i along b and 1.6 + 17i along c."]}, "run_times": {"this_property": ["r²SCAN single point with independent-particle optics (11 atoms, 432 k-points, 68 empty bands): 30 min on 4 vCPUs (AMD EPYC)."]}}